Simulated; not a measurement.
{"formula": "CeIrAl4Si2", "space_group": "P4/mmm", "property": "Bader charges", "method": {"name": "r²SCAN, with Bader's analysis of the density", "program": "our DFT code", "known_error": "In our tests on over 100 crystals, our DFT code's and VASP's mean charges of an element differed by 0.01 e in the median, and by about 0.3 e at most, in perchlorates, where our DFT code's match a calculation with all the electrons."}, "notes": ["A Bader charge is not an oxidation state: in a salt it's usually smaller, and in an alloy it also counts how the atoms share the space.", "Our own script averages the atoms' charges, and gives any maximum of the density on a bond between two like atoms of a non-metal or metalloid to those atoms.", "Electrons between the atoms, as in an electride, count as an atom's unless the density has a maximum there.", "The values leave out spin–orbit coupling.", "The remaining notes are on the crystal's structure and ground state.", "r²SCAN leaves the 4f electron of trivalent Ce at the Fermi level, which can make an insulator a metal. A partly filled 4f shell has several states in r²SCAN, and a calculation can end in one that is up to 0.1 eV per atom above the lowest.", "r²SCAN can give a metal moments that are too large, or that the real one lacks, and can choose the wrong order."], "caution": "The crystal's structure or ground state is in some doubt; see the notes after the results.", "structure": {"cell": {"a": 4.238, "c": 8.006}, "sites": [["Ce", "1a", 0, 0, 0], ["Ir", "1b", 0, 0, 0.5], ["Al", "4i", 0, 0.5, 0.3326], ["Si", "2h", 0.5, 0.5, 0.1428]], "relaxed_in": "r²SCAN", "starting_structure": "a calculated one from the Materials Project"}, "values": {"mean_charges_e": {"Ce": 1.43, "Ir": -5.0, "Al": 1.87, "Si": -1.94}, "mean_basin_volumes_Å3": {"Ce": 21.2, "Ir": 40.3, "Al": 7.2, "Si": 26.7}}, "ground_state": {"method": "r²SCAN", "program": "our DFT code", "energy_above_hull_meV_per_atom": 0, "magnetic_order": "antiferromagnetic", "kind_of_order_is_decided_in_this_method": false}, "notes_on_the_results": {"notes": ["The remaining notes are on the crystal's structure and ground state.", "The magnetic order is undecided, since the lowest states are too close to rank with confidence.", "In its magnetic order, a distortion strains the crystal by up to 0.4%, which is averaged out in the structure that is given."]}, "run_times": {"this_property": ["Our DFT code, r²SCAN single point with Bader charges (16 atoms, 288 k-points, spin-polarised): 38 s on 16 vCPUs (AMD EPYC)."]}}